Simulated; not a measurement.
{"formula": "Li3Mn2FeO6", "space_group": "C2/m", "property": "refractive index and optical absorption", "method": {"name": "r²SCAN+U by independent particles, moved to HSE06's gap, without excitons, local fields, phonons or spin–orbit coupling", "program": "dft", "known_error": "We have no test on magnets, and in our tests on 54 other crystals with direct gaps over 1.2 eV, it missed the refractive index measured below the gap by 3% on average."}, "notes": ["The onsets share the error of HSE06's gap. In our tests on 44 magnetic insulators of 3d metals, HSE06 missed the measured gap, mostly an edge of absorption, by 0.7 eV on average, and was usually too wide.", "The remaining notes are on the crystal's structure and ground state.", "In our tests on oxides, the gap in r²SCAN with a U missed measured ones by 0.5 eV on average, and was about as often too wide as too narrow.", "r²SCAN+U can choose the wrong magnetic order, or give one to a crystal that really has none."], "caution": "Some of these results are doubtful; see the notes after them.", "structure": {"cell": {"a": 12.466, "b": 3.022, "c": 5.983, "beta": 104.14}, "sites": [["Li", "2a", 0, 0, 0], ["Li", "4i", 0.3301, 0, 0.6616], ["Mn", "4i", 0.3311, 0, 0.1686], ["Fe", "2c", 0, 0, 0.5], ["O", "4i", 0.1624, 0, 0.5892], ["O", "4i", 0.1748, 0, 0.079], ["O", "4i", 0.4897, 0, 0.2568]], "relaxed_in": "r²SCAN+U (U = 1.7 eV on Mn and 2.5 eV on Fe)", "starting_structure": "a calculated one from the Materials Project"}, "values": {"refractive_index_at_long_wavelengths": 2.14, "electronic_permittivity": 4.56, "refractive_index_at_589_nm": 2.28, "refractive_index_at_589_nm_by_polarisation": {"at 20° from c": 2.02, "along b": 2.21, "at 34° from a": 2.57}, "birefringence_at_long_wavelengths": 0.39, "birefringence_at_589_nm": 0.55, "abbe_number": null, "onset_of_direct_absorption_at_1_per_μm_eV": 2.41, "onset_above_band_gap_eV": 0.4, "onset_of_direct_absorption_at_10_per_μm_eV": 2.89, "direct_absorption_at_589_nm_per_μm": 0.063, "efficiency_of_an_ideal_solar_cell_0.5_μm_thick_by_direct_absorption_percent": 11.1}, "ground_state": {"method": "r²SCAN+U", "program": "dft", "energy_above_hull_meV_per_atom": 43, "magnetic_order": "antiferromagnetic"}, "notes_on_the_results": {"notes": ["Every transition is moved up by 1.08 eV, which makes the least direct gap 2.01 eV, as in HSE06. That is also its band gap.", "The transition across r²SCAN+U's least direct gap is forbidden or nearly so: its Kane energy 2|p|²/m is under 0.01 eV. The first transition at that point whose mean Kane energy is 1 eV or more lies 2.43 eV higher.", "Direct absorption that is under 1 per μm, but can still matter in a thick piece, begins at the least direct gap of 2.01 eV.", "Some polarisation reaches 1 per μm at 2.34 eV, and at 2.82 eV all of them do, a spread of 0.47 eV. The first polarisation lies along b and the last at 13° from c, 90° apart. In between, the strongest absorption falls back to 0.80 per μm, at 2.58 eV.", "Up to 9 eV, the mean ε₂, smoothed by 0.1 eV, has 6 peaks, of which the lowest in energy and the most prominent are 2.5 at 3.0 eV, 4.3 at 4.8 eV, 4.8 at 5.9 eV and 4.1 at 7.8 eV.", "Light of 589 nm lies above the direct gap, so the index there is the real part of a complex one, which we haven't tested and which can change fast with the wavelength. The mean index rises by 0.1539 from 656 to 486 nm, for an Abbe number of 8.3, which doesn't count, since the crystal absorbs at or near those wavelengths.", "Sunlight (AM1.5G) offers 14.4 mA/cm² above the band gap of 2.01 eV, of which a film 500 nm thick on a mirror, with no reflection at its front, absorbs 7.1. With only the radiative loss of a perfect absorber with that gap, a film's efficiency would be 11.1%. That is as uncertain as the absorption near the edge.", "The shift exceeds the gap that it corrects, so the strength of the absorption near the edge is uncertain. Where that absorption is strong, the index is uncertain too, even at long wavelengths. In a magnet one shift for all transitions is crude, and those within an ion's own shell, which colour many such crystals, are missing."]}, "run_times": {"this_property": ["HSE06 single point with band energies (24 atoms, 40 k-points, bands at 7 k-points, spin-polarised): 54 s on 16 vCPUs (Intel Xeon).", "r²SCAN+U single point with independent-particle optics (24 atoms, 192 k-points, 96-point k-mesh for the optics, 177 bands, k·p interpolation between the k-points, spin-polarised): 36 s on 16 vCPUs (AMD EPYC).", "r²SCAN+U single point with independent-particle optics (24 atoms, 192 k-points, 1 k-point for the optics, 59 empty bands, spin-polarised): 52 s on 16 vCPUs (Intel Xeon).", "Together these used 38 vCPU-minutes."]}}